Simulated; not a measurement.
{"formula": "TiNb2Se4S2", "space_group": "R3m", "property": "Bader charges", "method": {"name": "r²SCAN+rVV10, with Bader's analysis of the density", "program": "our DFT code", "known_error": "In our tests on over 100 crystals, our DFT code's and VASP's mean charges of an element differed by 0.01 e in the median, and by about 0.3 e at most, in perchlorates, where our DFT code's match a calculation with all the electrons."}, "notes": ["A Bader charge is not an oxidation state: in a salt it's usually smaller, and in an alloy it also counts how the atoms share the space.", "Our own script averages the atoms' charges, and gives any maximum of the density on a bond between two like atoms of a non-metal or metalloid to those atoms.", "Electrons between the atoms, as in an electride, count as an atom's unless the density has a maximum there.", "The remaining notes are on the crystal's structure and ground state.", "r²SCAN+rVV10 can give a metal moments that are too large, or that the real one lacks, and can choose the wrong order."], "caution": "The crystal's structure or ground state is in some doubt; see the notes after the results.", "values": {"mean_charges_e": {"Ti": 1.8, "Nb": 1.52, "Se": -0.75, "S": -0.92}, "mean_basin_volumes_Å3": {"Ti": 9.4, "Nb": 13.7, "Se": 26.4, "S": 25.7}}, "structure": {"cell": {"a": 3.43, "c": 56.978}, "sites": [["Ti", "3a", 0, 0, 0], ["Nb", "3a", 0, 0, 0.224], ["Nb", "3a", 0, 0, 0.7757], ["Se", "3a", 0, 0, 0.0796], ["Se", "3a", 0, 0, 0.1386], ["Se", "3a", 0, 0, 0.8611], ["Se", "3a", 0, 0, 0.9201], ["S", "3a", 0, 0, 0.3076], ["S", "3a", 0, 0, 0.3593]], "relaxed_in": "r²SCAN+rVV10", "starting_structure": "a calculated one from the Alexandria database"}, "ground_state": {"method": "r²SCAN+rVV10", "program": "our DFT code", "energy_above_hull_meV_per_atom": 83, "magnetic_order": "ferromagnetic", "kind_of_order_is_decided_in_this_method": false}, "notes_on_the_results": {"notes": ["The remaining notes are on the crystal's structure and ground state.", "The crystal's relaxation began in space group P3m1 with 9 atoms in the primitive cell, and didn't keep that symmetry.", "The magnetic order is undecided, since the lowest states are too close to rank with confidence."]}, "run_times": {"this_property": ["Our DFT code, r²SCAN+rVV10 single point with Bader charges (36 atoms, 160 k-points, spin-polarised): 10 min on 16 vCPUs (AMD EPYC)."]}}